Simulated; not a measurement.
{"material": "AlN with Zn on 16.7% of the cation sites and Hf on 16.7% of the cation sites, as a (0001) film at +3% biaxial strain", "wanted": "its permittivity, stiffness and piezoelectric constants", "series": ["AlN with 8 X on cation sites and 8 Hf on cation sites, in a cell of 48 formula units, as a film at +3% strain: the element X changes", "AlN with 8 Zn on cation sites and 8 X on cation sites, in a cell of 48 formula units, as a film at +3% strain: the element X changes", "AlN with n Zn on cation sites and n Hf on cation sites, in a cell of 48 formula units, as a film at +3% strain: the number n changes", "AlN with 8 Zn on cation sites and 8 Hf on cation sites, in a cell of 48 formula units, as a film: the strain changes"], "method": "Plane-wave PAW DFT in our DFT code, at 0 K, in a neutral periodic cell of 48 formula units, Al32Zn8Hf8N48, with a smooth cutoff centred at 570 eV (510 in HSE06). Structures were searched with the learned potential PET-MAD, and relaxed on the forces of r²SCAN+rVV10. The cations are in one fixed quasi-random arrangement. The film is a bulk cell with no surfaces, whose plane is held at this strain from the same composition's stress-free wurtzite phase (positive is tensile). Its height is free. Values in r²SCAN, PBEsol and LDA are each relaxed again in that functional, on its own lattice. Gaps are between the last filled and the first empty level on four k-points that include Γ, after a search for lower electronic states, and HSE06's are on the r²SCAN+rVV10 structures. Optical permittivities and Born charges are by perturbation theory, on k-points that our DFT code refines. The ions' harmonic response, the stiffness and the Berry phases are by finite differences on the k-point (¼, ¼, ¼).", "definitions": "Permittivities are relative and at fixed strain, stiffnesses are at fixed field, and piezoelectric constants are the proper ones. All are those of one domain, with no part from moving walls, hopping defects or a change of phase. Axis 3 is c, from a cation to the anion that it bonds along c, and the tensors are averaged about it. d33f = e33/C33 and e31f = e31 − e33·C13/C33 are a clamped film's, kt² = e33²/(e33² + ε₀·ε33·C33), and the sound speed is the longitudinal one at open circuit. Stiffnesses are the slopes of the stress in the strained state, and C13 is that of σ3. The effective polar frequency is that at which one vibration with all the Born charges' strength would give the ions' part of the permittivity. The shifts are means along axis 3, for a field or a strain along it, and linearity is tested only there. Coordinations are Hoppe's effective ones.", "known_errors": ["Mean errors of r²SCAN+rVV10 against measurements at room temperature, with marks that were set beforehand: undoped wurtzites' stiffness, 5% on 15 values (mark 10%); undoped wurtzites' piezoelectric constants, 17% on 6 values (mark 20%); undoped wurtzites' static permittivity, 8% on 5 values (mark 15%); AlScN's stiffness, 5% on 14 values (mark 10%) and 8% on 6 changes with doping (mark 50%); AlScN's piezoelectric constants e, 10% on 11 values (mark 20%) and 22% on 2 changes with doping (mark 50%); AlScN's piezoelectric constants d, 13% on 7 values (mark 30%); d33 in wurtzite alloys other than AlScN, 57% on 4 values (mark 30%), which misses; their gain in d33, 37% on 6 changes with doping (mark 50%); AlN alloys' coupling, 36% on 7 values (mark 30%) and 65% on 2 changes with doping (mark 50%), which misses; AlN alloys' sound speed, 6% on 5 values (mark 7%) and 20% on 3 changes with doping (mark 50%); AlN alloys' static permittivity, 19% on 8 values (mark 20%); wurtzites' optical permittivity, 12% on 11 values (mark 10%) and 37% on 5 changes with doping (mark 50%), which misses.", "For AlN and its alloys alone, the sizes were off by these amounts: static permittivity −35 to +15% (9 values); constants e −13 to +24% (14 values); constants d −22 to +28% (9 values); coupling −4 to +94% (7 values); stiffness −16 to +14% (19 values); optical permittivity −6 to −3% (3 values).", "Most alloys' measured values are films' or resonators', and laboratories differ by up to about half, so that error may not all be the method's. Strained films, GaN's piezoelectric constants and hosts other than AlN, GaN and ZnO weren't checked against measurements.", "Against denser k-meshes, in three alloys, the semilocal permittivities, stiffnesses and e33 moved by 0.2% at most, and the shears' e by under 2%.", "In 8 polar cells VASP, along our DFT code's patterns of shifts, differed on average by 12.6% in the ions' part of ε33, 1.2% in e33 and 0.3% in C33.", "In 12 nitride alloys, the standard deviation between two or three quasi-random arrangements was 0 to 8% in e33, 1 to 12% in d33f and 0 to 5% in ε33."], "phases": {"wurtzite": {"static_permittivity_33": {"r²SCAN+rVV10": 14.82, "r²SCAN": 14.79, "PBEsol": 16.22, "LDA": 15.84}, "static_permittivity_11": {"r²SCAN+rVV10": 10.09, "r²SCAN": 10.18, "PBEsol": 10.69, "LDA": 10.41}, "optical_permittivity_33": {"r²SCAN+rVV10": 5.35, "r²SCAN": 5.32, "PBEsol": 5.92, "LDA": 5.82}, "optical_permittivity_11": {"r²SCAN+rVV10": 5.12, "r²SCAN": 5.09, "PBEsol": 5.6, "LDA": 5.52}, "e33_C_per_m2": {"r²SCAN+rVV10": 3.04, "r²SCAN": 2.95, "PBEsol": 3.23, "LDA": 3.32}, "e31_C_per_m2": {"r²SCAN+rVV10": -0.49, "r²SCAN": -0.44, "PBEsol": -0.53, "LDA": -0.58}, "e15_C_per_m2": {"r²SCAN+rVV10": -0.11, "r²SCAN": -0.09, "PBEsol": -0.13, "LDA": -0.15}, "d33f_pm_per_V": {"r²SCAN+rVV10": 15.34, "r²SCAN": 14.84, "PBEsol": 18.17, "LDA": 17.59}, "e31f_C_per_m2": {"r²SCAN+rVV10": -2.3, "r²SCAN": -2.14, "PBEsol": -2.66, "LDA": -2.78}, "thickness_coupling_kt2_percent": {"r²SCAN+rVV10": 26.2, "r²SCAN": 25.0, "PBEsol": 29.0, "LDA": 29.4}, "C33_GPa": {"r²SCAN+rVV10": 198, "r²SCAN": 199, "PBEsol": 178, "LDA": 188}, "C11_GPa": {"r²SCAN+rVV10": 288, "r²SCAN": 285, "PBEsol": 273, "LDA": 288}, "C12_GPa": {"r²SCAN+rVV10": 117, "r²SCAN": 113, "PBEsol": 116, "LDA": 125}, "C13_GPa": {"r²SCAN+rVV10": 118, "r²SCAN": 115, "PBEsol": 117, "LDA": 125}, "C44_GPa": {"r²SCAN+rVV10": 110, "r²SCAN": 110, "PBEsol": 102, "LDA": 106}, "sound_speed_along_c_km_per_s": {"r²SCAN+rVV10": 7.2, "r²SCAN": 7.17, "PBEsol": 6.95, "LDA": 7.08}, "gap_eV": {"r²SCAN+rVV10": 2.36, "r²SCAN": 2.41, "PBEsol": 1.97, "LDA": 1.89, "HSE06": 3.2}, "lattice_constants_A": {"r²SCAN+rVV10": [3.31, 4.899], "r²SCAN": [3.315, 4.916], "PBEsol": [3.315, 4.886], "LDA": [3.288, 4.838]}, "what_explains_them_in_r²SCAN+rVV10": {"c_over_a": 1.48, "mean_u": 0.4009, "least_and_most_buckling_of_a_column_A": [0.27, 0.59], "volume_per_cation_site_A3": 23.24, "density_g_per_cm3": 5.19, "by_element": {"Al": {"coordination": 3.9, "bond_A": 1.921, "bader_charge_e": 2.49, "born_charge_11_33_e": [2.64, 2.83], "shift_against_N_pm_per_MV_per_cm": 0.31, "shift_against_N_pm_per_percent_of_strain": 1.34}, "Zn": {"coordination": 3.9, "bond_A": 2.064, "bader_charge_e": 1.09, "born_charge_11_33_e": [1.9, 2.01], "shift_against_N_pm_per_MV_per_cm": 0.42, "shift_against_N_pm_per_percent_of_strain": 1.48}, "Hf": {"coordination": 4.1, "bond_A": 2.071, "bader_charge_e": 2.35, "born_charge_11_33_e": [3.6, 4.36], "shift_against_N_pm_per_MV_per_cm": 0.64, "shift_against_N_pm_per_percent_of_strain": 2.67}, "N": {"coordination": 3.8, "bond_A": 1.96, "bader_charge_e": -2.24, "born_charge_11_33_e": [-2.68, -2.95]}}, "mean_stress_in_the_plane_GPa": 9.3, "effective_polar_frequency_11_33_per_cm": [553, 439], "ions'_part_of_the_permittivity_33": {"linear": 9.47, "between fields of ±1 MV/cm": 9.46}, "with_the_ions_clamped": {"e33_C_per_m2": -0.39, "C33_GPa": 375}, "ions'_part_of_e33_C_per_m2": {"linear": 3.43, "between strains of ±0.5%": 3.43}}, "second_code": {"method": "VASP 6.6.1, in r²SCAN+rVV10 at 600 eV on a shifted 2×2×2 k-mesh, from its own forces, stresses and Berry phases at our DFT code's structure, with the ions free only along our DFT code's patterns of shifts", "ions'_part_of_the_permittivity_33": {"our DFT code": 9.47, "VASP": 9.11}, "e33_C_per_m2": {"our DFT code": 3.04, "VASP": 3.06}, "C33_GPa": {"our DFT code": 198, "VASP": 198}}}}, "changes": {"from": "AlN with Zn on 16.7% of the cation sites and Hf on 16.7% of the cation sites, as a (0001) film at 0% biaxial strain", "the wurtzite phase's static permittivity along c": {"r²SCAN+rVV10": 1.91, "r²SCAN": 1.81, "PBEsol": 2.3, "LDA": 2.24, "methods_agree_on_the_sign": "yes"}, "the wurtzite phase's e33, in C/m²": {"r²SCAN+rVV10": 0.93, "r²SCAN": 0.92, "PBEsol": 1.01, "LDA": 1.0, "methods_agree_on_the_sign": "yes"}, "the wurtzite phase's d33 with its plane clamped, in pm/V": {"r²SCAN+rVV10": 7.39, "r²SCAN": 7.19, "PBEsol": 9.05, "LDA": 8.51, "methods_agree_on_the_sign": "yes"}, "the wurtzite phase's thickness coupling kt², in %": {"r²SCAN+rVV10": 13.4, "r²SCAN": 13.1, "PBEsol": 14.9, "LDA": 14.5, "methods_agree_on_the_sign": "yes"}, "the wurtzite phase's C33, in GPa": {"r²SCAN+rVV10": -68, "r²SCAN": -66, "PBEsol": -65, "LDA": -68, "methods_agree_on_the_sign": "yes"}}, "r²SCAN+rVV10_structure_of_the_wurtzite_phase": {"cell_A": [[9.93, 0.0, 0.0], [0.0, 11.466, 0.0], [0.0, 0.0, 9.798]], "fractional_positions": {"Al": "0.9933 0.0084 0.0014; 0.1643 0.2418 0.0038; 0.0015 0.1615 0.2532; 0.9929 0.0056 0.5039; 0.1617 0.2472 0.5047; 0.9981 0.1698 0.7516; 0.1697 0.4083 0.7486; 0.9985 0.6746 0.2568; 0.1627 0.9298 0.2523; 0.9954 0.4966 0.5154; 0.9858 0.6695 0.7475; 0.1636 0.9364 0.7530; 0.3311 0.1657 0.2545; 0.5044 0.4018 0.2507; 0.5043 0.2446 0.5125; 0.3369 0.4920 0.0066; 0.5056 0.7553 0.9922; 0.5019 0.9278 0.2583; 0.5114 0.7561 0.5079; 0.4995 0.9173 0.7507; 0.8320 0.2385 0.9981; 0.6651 0.1586 0.2550; 0.6686 0.9979 0.5009; 0.8321 0.2437 0.5058; 0.6723 0.1591 0.7478; 0.8255 0.4103 0.7505; 0.6590 0.4986 0.9928; 0.8349 0.9255 0.2560; 0.6706 0.5000 0.5103; 0.8295 0.7555 0.5027; 0.6707 0.6688 0.7574; 0.8327 0.9220 0.7528", "Zn": "0.1637 0.4043 0.2527; 0.3389 0.9992 0.0044; 0.3407 0.0080 0.4996; 0.3282 0.1585 0.7458; 0.5035 0.4156 0.7460; 0.3478 0.6623 0.7550; 0.6674 0.9928 0.0020; 0.8285 0.7647 0.9997", "Hf": "0.0002 0.4965 0.9819; 0.1615 0.7615 0.9727; 0.1677 0.7584 0.5110; 0.4989 0.2455 0.9770; 0.3344 0.6705 0.2247; 0.3347 0.4926 0.4904; 0.8358 0.4100 0.2463; 0.6726 0.6708 0.2350", "N": "0.9975 0.0036 0.1973; 0.1616 0.2370 0.1964; 0.9953 0.1674 0.4467; 0.1495 0.4142 0.4595; 0.9969 0.0077 0.6956; 0.1519 0.2530 0.6951; 0.9976 0.1718 0.9464; 0.1796 0.4094 0.9468; 0.9960 0.5158 0.1925; 0.1540 0.7603 0.1985; 0.9942 0.6616 0.4559; 0.1465 0.9216 0.4445; 0.9955 0.4985 0.7145; 0.1528 0.7588 0.7218; 0.9916 0.6670 0.9389; 0.1527 0.9335 0.9454; 0.3329 0.0007 0.2180; 0.5042 0.2430 0.1969; 0.3336 0.1881 0.4468; 0.5190 0.4091 0.4465; 0.3324 0.9852 0.6995; 0.5129 0.2421 0.7052; 0.3207 0.1684 0.9547; 0.4977 0.4250 0.9564; 0.3453 0.4901 0.2084; 0.5050 0.7666 0.1914; 0.3454 0.6742 0.4426; 0.5154 0.9101 0.4477; 0.3221 0.4961 0.6944; 0.5140 0.7504 0.6988; 0.3400 0.6606 0.9819; 0.4992 0.9071 0.9401; 0.6685 0.9998 0.2127; 0.8331 0.2365 0.1953; 0.6688 0.1655 0.4501; 0.8341 0.4154 0.4561; 0.6688 0.9984 0.6941; 0.8331 0.2498 0.6976; 0.6790 0.1643 0.9397; 0.8196 0.4072 0.9527; 0.6601 0.4907 0.1921; 0.8452 0.7613 0.2132; 0.6692 0.6637 0.4472; 0.8352 0.9181 0.4513; 0.6803 0.5080 0.7007; 0.8301 0.7533 0.6961; 0.6604 0.6611 0.9573; 0.8450 0.9255 0.9409"}}, "run_times": ["one phase's search with PET-MAD, and its r²SCAN+rVV10 relaxations in our DFT code (96 atoms): 194 s on 4 vCPUs (AMD EPYC).", "one phase's search with PET-MAD, and its r²SCAN+rVV10 relaxations in our DFT code (96 atoms): 160 s on 8 vCPUs (AMD EPYC).", "one phase's r²SCAN+rVV10 relaxations in our DFT code as a clamped film, with starts and steps from PET-MAD (96 atoms): 155 s on 8 vCPUs (Intel Xeon).", "r²SCAN+rVV10 relaxations and responses to fields and strains, for 1 phase, in our DFT code (96 atoms): 2,499 s on 16 vCPUs (Intel Xeon).", "the phases relaxed again in r²SCAN, in our DFT code, with steps from PET-MAD (96 atoms): 90 s on 8 vCPUs (Intel Xeon).", "r²SCAN relaxations and responses to fields and strains, for 1 phase, in our DFT code (96 atoms): 470 s on 16 vCPUs (AMD EPYC).", "the phases relaxed again in PBEsol, in our DFT code, with steps from PET-MAD (96 atoms): 50 s on 8 vCPUs (AMD EPYC).", "PBEsol relaxations and responses to fields and strains, for 1 phase, in our DFT code (96 atoms): 592 s on 16 vCPUs (Intel Xeon).", "the phases relaxed again in LDA, in our DFT code, with steps from PET-MAD (96 atoms): 221 s on 8 vCPUs (Intel Xeon).", "LDA relaxations and responses to fields and strains, for 1 phase, in our DFT code (96 atoms): 1,113 s on 16 vCPUs (Intel Xeon).", "HSE06 single points in our DFT code, with a search for lower electronic states (96 atoms): 12 s on one H100."]}